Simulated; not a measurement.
{"formula": "Y2RhIn", "space_group": "P4/mmm", "property": "electric field gradients and quadrupole couplings", "method": {"name": "r²SCAN", "program": "dft", "known_error": "In our tests on 74 crystals, 83 quadrupole couplings of various elements lay typically 10% from the measured ones, and within 25% four times in five, though small ones can be far off."}, "notes": ["The gradients are for atoms at rest. Vzz is the tensor's principal value of largest size. A coupling is the size of eQVzz/h, for the isotope's tabulated quadrupole moment Q (Stone, IAEA, INDC(NDS)-0833, 2021).", "Spin–orbit coupling is left out, which can move the gradients at and beside In. In our tests it moved some heavy elements' by next to nothing, and Bi's in Bi₂Se₃ by over half."], "caution": "Some of these results are doubtful; see the notes after them.", "structure": {"cell": {"a": 3.456, "c": 7.827}, "sites": [["Y", "2g", 0, 0, 0.2143], ["Rh", "1c", 0.5, 0.5, 0], ["In", "1d", 0.5, 0.5, 0.5]], "relaxed_in": "r²SCAN", "starting_structure": "a guess, made by putting other elements into a structure that a learned potential had relaxed, and scaling its cell"}, "values": {"sites": {"Y": {"Vzz_1e21_V_per_m2": 0.48, "asymmetry": 0.0}, "Rh": {"Vzz_1e21_V_per_m2": 1.76, "asymmetry": 0.0}, "In": {"Vzz_1e21_V_per_m2": -8.11, "asymmetry": 0.0, "Vzz_axis": "along c", "isotope": "115In", "quadrupole_coupling_size_MHz": 151, "highest_NQR_line_MHz": 25.2}}}, "ground_state": {"method": "r²SCAN", "program": "dft", "energy_above_hull_meV_per_atom": 44, "magnetic_order": "none"}, "notes_on_the_results": {"notes": ["By Löwdin's projections, In's p orbital along the axis of Vzz holds 0.92 electrons, and the two across it 0.74 each on average. These counts move charge from anions to cations, so they compare only between sites with like neighbours, and to about 0.03 electron. In our tests an imbalance of under 0.2 electron followed the gradient poorly.", "At Y and Rh, a coarser mesh of k-points may change the gradient by up to a quarter, or by 0.04 × 10²¹ V/m² where it is small."]}, "run_times": {"this_property": ["r²SCAN single point with electric field gradients (4 atoms, 10,240 k-points): 15 s on 16 vCPUs (AMD EPYC).", "r²SCAN single point with electric field gradients (4 atoms, 4,046 k-points): 23 s on 4 vCPUs (AMD EPYC).", "r²SCAN single point (4 atoms, 2,250 k-points): 24 s on 4 vCPUs (AMD EPYC).", "Together these used 7.1 vCPU-minutes."]}}